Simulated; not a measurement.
{"formula": "Fr4ReN3", "space_group": "C2/c", "property": "point defect", "of": {"defect": "Fr vacancy", "site_is_one_of": [["Fr", "8f", 0.0895, 0.1593, 0.456], ["Fr", "8f", 0.2197, 0.358, 0.1368]]}, "method": {"name": "r²SCAN+rVV10 supercell at one k-point, searched from several starting structures in PBEsol, corrected for its size, and set against HSE06's band edges", "program": "VASP 6.6.1, with our DFT code for the band edges and the permittivity, and pydefect 0.10.1 for the correction", "known_error": "This sort of defect wasn't checked systematically, but donors' levels deeper than 0.1 eV were 0.4 eV from measured ones on average, and anion vacancies' 0.6 eV; formation energies were 0.5 eV off for Schottky and Frenkel pairs, nearly all in halides, and a like calculation of neutral oxygen vacancies was 0.8 eV off."}, "notes": ["The remaining notes are on the crystal's structure and ground state.", "Nearly all the compounds of Fr from which the hull is built are copies of like elements' compounds, so a missing competing phase is likelier than usual.", "The gap in r²SCAN+rVV10 is typically 20 to 30% too narrow, by our tests."], "caution": "Some of these results are doubtful; see the notes after them.", "structure": {"cell": {"a": 13.58, "b": 7.297, "c": 11.791, "beta": 123.33}, "sites": [["Fr", "8f", 0.0895, 0.1593, 0.456], ["Fr", "8f", 0.2197, 0.358, 0.1368], ["Re", "4e", 0, 0.6026, 0.25], ["N", "4e", 0, 0.8492, 0.25], ["N", "8f", 0.1375, 0.4801, 0.3281]], "relaxed_in": "r²SCAN+rVV10", "starting_structure": "a guess, made by putting other elements into another crystal's structure, with its cell estimated from like compounds, by learned potentials and a fit to DFT's volumes"}, "values": {"stable_charges": null, "transition_levels": null, "formation_energy_with_fermi_level_at_valence_band_top_eV": null, "formation_energy_with_fermi_level_in_mid_gap_eV": null}, "ground_state": {"method": "r²SCAN+rVV10", "program": "our DFT code", "energy_above_hull_meV_per_atom": 0, "magnetic_order": "none"}, "notes_on_the_results": {"notes": ["Charges from +3 to −1 were calculated, in a supercell of 48 atoms whose images lie 11.8 Å apart. There, at one mean-value k-point, away from Γ, VASP relaxed 13 defect structures with PBEsol, and then, with r²SCAN+rVV10, the best at each charge that the defect held. A relaxation stops, often at its first step in the second functional, once it is predicted to gain under 4 meV more in the first or 8 meV in the second, and that gain is counted. One that runs out of steps may have up to 50 meV left. The size correction (after Kumagai and Oba) uses a static permittivity taken as 9.1 to 12.0 by axis. In our DFT code's perturbation theory with r²SCAN a polar vibration is too near zero in frequency to fix the permittivity, and that vibration is taken as real and very soft. Of the four sites that Fr has, only three were calculated.", "The band edges are HSE06's, by our DFT code, 2.3 eV apart. Aligned by the mean electrostatic potential, HSE06's valence-band top lies 0.37 eV below r²SCAN+rVV10's, and its conduction-band bottom 0.12 eV above r²SCAN+rVV10's, whose gap is 1.78 eV with the supercell's settings. These values leave out spin–orbit coupling, which hardly changes the ground state's gap. Unless it is said below, a deep level stays put while those edges move, so its depth changes by that edge's shift.", "The defect's levels aren't settled, since at a charge of +3, +1 and 0 the whole cell rearranged. Started from the same rearrangement, the perfect supercell falls by 0.16 eV in PBEsol, so at the search's rough settings the crystal itself isn't stable.", "The study goes on without counting those runs of the defect, so none of the numbers below is settled. That leaves no calculated state at a charge of +3 and +1, though one there may be stable. It may lie far lower, so any formation energy below may be far too high, and any charge beyond those that were calculated is a guess. As the Fermi level rises through the gap, the defect's charge goes from 0 to −1. (0/−1) lies 0.81 eV above the valence-band top and 1.47 eV below the conduction-band bottom: its hole traps itself on a single Re (one with 3 N neighbours). That comes from the closed shell's own orbital, counted from the band edge, which avoids the self-interaction that spreads such a carrier. This level moves with that edge, so HSE06's shift is no part of its depth.", "At a charge of −1, its 3 nearest N (at first 3.04 to 3.30 Å away) move by up to 0.1 Å outwards and 0.1 Å inwards. At a charge of 0 the defect has the trapped hole. 70% of its orbital is on one Re, with 6% on one Fr nearby. The Re's 3 bonds to N, of 1.81 Å, shorten by 0.02 Å. The Re moves 0.40 Å out of the plane of those three.", "Formation energy, not settled: 1.24 eV with the Fermi level in mid-gap (1.57 eV at the valence-band top and 0.10 eV at the conduction-band bottom), with a chemical potential, counted from the element at 0 K, of 0.00 eV for Fr, in equilibrium with elemental Fr and elemental Re. By these energies the crystal can't form from N₂ at 1000 K and 1 bar (−1.03 eV for N), so the growth that needs the least of that gas is taken, whether or not it is the best.", "At a charge of 0 the defect can capture an electron from the conduction-band bottom, which frees 1.47 eV. Its luminescence isn't settled, since its levels aren't, so these numbers are only for information. The atoms then move, by 8.5 amu^½ Å in mass-weighted distance, and give 0.50 eV to phonons, so the emission peaks at 0.97 eV. Of that relaxation, 0.20 eV is the correction for the cell's size, mostly for the ions' polarisation beyond it. The motion and its forces are only those within the cell. By the forces that set off that motion, the phonons' mean energy is 35 meV, and so the Huang–Rhys factor is 14. That makes the band 0.31 eV wide at half its height in the cold, and 0.41 eV at 300 K. The two states' parabolas cross 0.47 eV up, which is the classical barrier to capture without light. Any error in HSE06's gap passes into these energies.", "At a charge of +3, +1, 0 and −1 at least one starting structure didn't settle, or rearranged the whole cell, and is left out. It didn't settle on every site, so a lower one may have been missed.", "These further numbers aren't settled. States at a charge of +1 and 0 aren't counted, since the whole cell rearranged. If they are counted, then by r²SCAN+rVV10's own states, at +1, 0 and −1, without the trapped one, (0/−1) lies 0.65 eV above the valence-band top, and the uncounted state at a charge of +1 misses being stable by 0.68 eV. A carrier in a wide orbital is counted from its band edge there, and moves with it from r²SCAN to HSE06. The energy of so spread a hole depends on the cell. At its one k-point, the perfect crystal's highest filled level lies 0.03 eV below the valence-band top. A rearranged cell's energy may include the 0.16 eV that the perfect supercell gains too.", "The remaining notes are on the crystal's structure and ground state.", "The crystal's relaxation began in space group Cc with 16 atoms in the primitive cell, and ended within 0.03 Å of the higher symmetry of space group C2/c."]}, "run_times": {"this_property": ["Our DFT code, r²SCAN single point (16 atoms, 24 k-points): 47 s on 4 vCPUs (Intel Xeon).", "Our DFT code, r²SCAN single point (16 atoms, 75 k-points): 38 s on 16 vCPUs (Intel Xeon).", "Our DFT code, r²SCAN single point with band energies (16 atoms, 24 k-points, bands at 64 k-points): 77 s on 16 vCPUs (Intel Xeon).", "Our DFT code, r²SCAN single point with band energies, 2 runs (16 atoms): 1.7 min (24 k-points, bands at 20 k-points) and 1.9 min (48 k-points, bands at 4 k-points) on 4 vCPUs (Intel Xeon).", "Our DFT code, HSE06 single point with band energies (16 atoms, 18 k-points, bands at 1 k-point): 5.5 min on 32 vCPUs (Intel Xeon).", "Our DFT code, r²SCAN DFPT Γ-point phonons, permittivity and Born charges with their ground state (16 atoms, 32 k-points, 192-point k-mesh for the field's response in a reduced basis): 97 min on 16 vCPUs (Intel Xeon).", "pydefect, finite-size charge corrections, 21 runs: 2 to 4 s each on 4 vCPUs (AMD EPYC), summing to 56 s.", "Its runs, timed or not, include those on the perfect crystal, and any on an element, but not those behind its hull of competing phases."]}}